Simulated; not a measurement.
{"formula": "AlSbO4", "space_group": "Cmmm", "property": "spin–orbit splittings at the band edges", "method": {"name": "r²SCAN with spin–orbit coupling", "program": "dft", "known_error": "In our tests on 11 semiconductors with no atom heavier than tellurium, r²SCAN's split-off energies were typically 5% under the measured ones (in Carrier and Wei, arXiv:cond-mat/0403409), while its gaps are usually too narrow, and its spin splittings have had only one test against measurement (Sakano et al., arXiv:1205.3005)."}, "notes": ["The bands, and so the gap, were made self-consistent with spin–orbit coupling, with no atom moved.", "The crystal has an inversion, which with time reversal keeps every level twofold, so no band's spins are split.", "The remaining notes are on the crystal's structure and ground state.", "The gap in r²SCAN is typically 20 to 30% too narrow, by our tests."], "values": {"r²SCAN_gap_without_the_coupling_eV": 2.7, "r²SCAN_gap_with_the_coupling_eV": 2.71, "valence_top_at": "Γ", "conduction_bottom_at": "Γ", "valence_spin_splitting_meV": 0, "valence_spin_splitting_coefficient_α_eV_Å": 0, "conduction_spin_splitting_meV": 0, "conduction_spin_splitting_coefficient_α_eV_Å": 0}, "structure": {"cell": {"a": 6.287, "b": 6.453, "c": 3.016}, "sites": [["Al", "2a", 0, 0, 0], ["Sb", "2c", 0.5, 0, 0.5], ["O", "4h", 0.1895, 0, 0.5], ["O", "4i", 0, 0.2984, 0]], "relaxed_in": "r²SCAN", "starting_structure": "a calculated one from the Materials Project"}, "ground_state": {"method": "r²SCAN", "program": "dft", "energy_above_hull_meV_per_atom": 8, "magnetic_order": "none"}, "notes_on_the_results": {"notes": ["Without the coupling, neither edge is a threefold level that lies clear of the other bands, so no split-off energy is given.", "The remaining notes are on the crystal's structure and ground state.", "The crystal lies 8 meV per atom above another structure of this formula, one from OQMD in space group I4_1md."]}, "run_times": {"this_property": ["r²SCAN+SOC single point with band energies (6 atoms, 144 k-points, with a search for the band edges over many further k-points): 5 s on 16 vCPUs (AMD EPYC)."]}}